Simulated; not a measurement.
{"formula": "TiCrMn2", "space_group": "P4/mmm", "property": "Bader charges", "method": {"name": "r²SCAN, with Bader's analysis of the density", "program": "our DFT code", "known_error": "In our tests on over 100 crystals, our DFT code's and VASP's mean charges of an element differed by 0.01 e in the median, and by about 0.3 e at most, in perchlorates, where our DFT code's match a calculation with all the electrons."}, "notes": ["A Bader charge is not an oxidation state: in a salt it's usually smaller, and in an alloy it also counts how the atoms share the space.", "Our own script averages the atoms' charges, and gives any maximum of the density on a bond between two like atoms of a non-metal or metalloid to those atoms.", "Electrons between the atoms, as in an electride, count as an atom's unless the density has a maximum there.", "The remaining notes are on the crystal's structure and ground state.", "r²SCAN puts the magnetic metals Cr, Fe and Co too low in energy beside many of their compounds, so one that has been made can seem unstable, most of all where that element is among its competing phases.", "r²SCAN can give a metal moments that are too large, or that the real one lacks, and can choose the wrong order.", "r²SCAN's large moments on Mn made several metals' volumes over 5% too large in our tests."], "structure": {"cell": {"a": 3.004, "c": 6.338}, "sites": [["Ti", "1a", 0, 0, 0], ["Cr", "1b", 0, 0, 0.5], ["Mn", "2h", 0.5, 0.5, 0.2606]], "relaxed_in": "r²SCAN", "starting_structure": "a calculated one from the Alexandria database"}, "values": {"mean_charges_e": {"Ti": 1.02, "Cr": 0.16, "Mn": -0.59}, "mean_basin_volumes_Å3": {"Ti": 11.4, "Cr": 13.5, "Mn": 16.1}}, "ground_state": {"method": "r²SCAN", "program": "our DFT code", "energy_above_hull_meV_per_atom": 5, "magnetic_order": "ferrimagnetic"}, "run_times": {"this_property": ["Our DFT code, r²SCAN single point with Bader charges (4 atoms, 3,584 k-points, spin-polarised): 79 s on 4 vCPUs (Intel Xeon)."]}}